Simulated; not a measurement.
{"formula": "La2MgPd3As4", "space_group": "P-4m2", "property": "electric field gradients and quadrupole couplings", "method": {"name": "r²SCAN", "program": "dft", "known_error": "In our tests on 74 crystals, 83 quadrupole couplings of various elements lay typically 10% from the measured ones, and within 25% four times in five, though small ones can be far off."}, "notes": ["The gradients are for atoms at rest. Vzz is the tensor's principal value of largest size. A coupling is the size of eQVzz/h, for the isotope's tabulated quadrupole moment Q (Stone, IAEA, INDC(NDS)-0833, 2021). A site's number counts its element's sites in the structure's order."], "caution": "Some of these results are doubtful; see the notes after them.", "structure": {"cell": {"a": 4.395, "c": 10.523}, "sites": [["La", "2g", 0, 0.5, 0.2644], ["Mg", "1a", 0, 0, 0], ["Pd", "1b", 0.5, 0.5, 0], ["Pd", "2g", 0, 0.5, 0.6182], ["As", "1c", 0.5, 0.5, 0.5], ["As", "1d", 0, 0, 0.5], ["As", "2g", 0, 0.5, 0.8565]], "relaxed_in": "r²SCAN", "starting_structure": "a calculated one from the Alexandria database"}, "values": {"sites": {"La": {"Vzz_1e21_V_per_m2": 2.62, "asymmetry": 0.26, "isotope": "139La", "quadrupole_coupling_size_MHz": 13.0, "highest_NQR_line_MHz": 2.77}, "Mg": {"Vzz_1e21_V_per_m2": -0.06, "asymmetry": 0.0, "isotope": "25Mg", "quadrupole_coupling_size_MHz": 0.276, "highest_NQR_line_MHz": 0.083}, "Pd1": {"Vzz_1e21_V_per_m2": null}, "Pd2": {"Vzz_1e21_V_per_m2": null}, "As1": {"Vzz_1e21_V_per_m2": -12.3, "asymmetry": 0.0, "Vzz_axis": "along c", "isotope": "75As", "quadrupole_coupling_size_MHz": 92.4, "highest_NQR_line_MHz": 46.2}, "As2": {"Vzz_1e21_V_per_m2": -14.3, "asymmetry": 0.0, "Vzz_axis": "along c", "isotope": "75As", "quadrupole_coupling_size_MHz": 108, "highest_NQR_line_MHz": 53.8}, "As3": {"Vzz_1e21_V_per_m2": -4.79, "asymmetry": 0.62, "Vzz_axis": "at right angles to c", "isotope": "75As", "quadrupole_coupling_size_MHz": 36.0, "highest_NQR_line_MHz": 19.1}}}, "ground_state": {"method": "r²SCAN", "program": "dft", "energy_above_hull_meV_per_atom": 61, "magnetic_order": "none"}, "notes_on_the_results": {"notes": ["In 10²¹ V/m², Vzz comes out as −0.45 (asymmetry 0.00) at Pd1 and −2.49 (asymmetry 0.33) at Pd2. That isn't given as a value, since it's what is left of large parts that cancel, on which our codes have disagreed.", "By Löwdin's projections, As1's p orbital along the axis of Vzz holds 1.32 electrons, and the two across it 1.12 each on average; As2's p orbital along the axis of Vzz holds 1.33 electrons, and the two across it 1.11 each on average; As3's p orbital along the axis of Vzz holds 1.45 electrons, and the two across it 1.36 each on average. These counts move charge from anions to cations, so they compare only between sites with like neighbours, and to about 0.03 electron. In our tests such counts followed large changes of a gradient, but not always those of about 10%.", "At La and Mg, a coarser mesh of k-points may change the gradient by up to a quarter, or by 0.04 × 10²¹ V/m² where it is small."]}, "run_times": {"this_property": ["r²SCAN single point with electric field gradients, 2 runs (10 atoms): 18 s (968 k-points) and 33 s (1,960 k-points) on 16 vCPUs (AMD EPYC).", "r²SCAN single point (10 atoms, 432 k-points): 48 s on 4 vCPUs (AMD EPYC).", "Together these used 17 vCPU-minutes."]}}